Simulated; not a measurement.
{"material": "amorphous Sn₆₅Zn₂₅Ga₁₀ oxide", "nominal_atomic_percent": {"Ga": 3.7, "O": 62.96, "Sn": 24.07, "Zn": 9.26}, "how_its_cells_were_made": "The learned potential PET-MAD-S 1.6 cooled 6 melts of about 100 atoms (starting temperature 3300 to 3600 K) at 72 to 79 K/ps, with its pressure corrected to DFT's, to 45% of their starting temperature, and then to 300 K in a few ps. VASP, in r²SCAN+rVV10 without spin, then relaxed each glass's atoms and volume at 0 K. Springs kept the hot anions from pairing. So fast a quench leaves more disorder than a real glass has, and the composition may really crystallise or unmix.", "cell": "Number 5 of 6. One cell's values scatter about the glass's.", "atoms_in_the_cell": {"Ga": 2, "O": 63, "Sn": 25, "Zn": 10}, "structure": {"method": "A learned potential's quench, last relaxed in r²SCAN+rVV10 by our DFT code.", "cubic_cell_side_angstrom": 10.794, "positions_angstrom": {"Ga": [[10.4, 8.09, 7.43], [1.08, 3.24, 6.04]], "O": [[0.99, 8.19, 1.43], [3.33, 9.41, 5.41], [7.46, 1.31, 3.44], [2.03, 6.88, 4.15], [2.67, 4.5, 6.28], [8.58, 1.47, 8.61], [3.61, 6.86, 7.26], [9.82, 2.93, 6.34], [8.62, 4.74, 1.15], [4.04, 3.07, 4.59], [0.8, 3.99, 7.76], [9.63, 10.76, 10.42], [9.06, 4.71, 8.88], [4.31, 8.51, 9.68], [0.49, 1.33, 8.25], [3.57, 4.94, 2.38], [0.75, 4.96, 1.36], [9.43, 6.94, 0.03], [9.03, 8.66, 1.84], [5.76, 4.73, 10.64], [6.31, 7.0, 1.1], [8.37, 2.04, 0.76], [6.61, 2.88, 5.31], [4.7, 5.97, 4.72], [8.69, 7.58, 6.89], [1.58, 1.0, 0.2], [3.61, 9.86, 1.6], [4.0, 0.49, 10.01], [5.36, 4.15, 7.52], [1.31, 9.8, 3.75], [1.23, 9.15, 9.86], [9.93, 8.28, 4.7], [6.38, 6.73, 8.54], [3.65, 5.3, 9.41], [5.16, 0.71, 6.9], [0.03, 9.79, 6.84], [5.06, 0.27, 4.06], [1.53, 1.52, 5.41], [10.19, 0.11, 2.11], [9.82, 0.76, 4.52], [1.08, 4.13, 4.34], [10.62, 3.14, 10.27], [8.9, 3.72, 3.99], [7.16, 5.76, 6.04], [6.26, 2.34, 10.01], [3.37, 2.52, 8.18], [0.22, 2.54, 2.33], [7.96, 0.3, 6.21], [7.39, 9.34, 4.19], [5.79, 8.82, 6.84], [2.79, 10.31, 7.91], [1.23, 5.78, 9.83], [3.27, 3.16, 0.1], [5.25, 1.94, 1.66], [9.47, 8.76, 8.94], [1.02, 7.02, 7.09], [7.27, 6.51, 3.47], [6.67, 10.07, 9.02], [7.02, 10.4, 0.97], [9.96, 6.31, 2.95], [3.53, 6.88, 0.69], [6.32, 4.05, 2.71], [2.66, 1.16, 2.87]], "Sn": [[2.61, 5.05, 0.58], [6.94, 3.45, 0.9], [7.5, 0.69, 10.17], [10.44, 4.37, 2.98], [3.01, 4.91, 4.31], [6.21, 10.34, 5.58], [8.44, 2.05, 5.15], [0.47, 7.87, 3.34], [10.27, 8.84, 0.08], [9.94, 2.92, 8.33], [2.71, 8.66, 0.24], [8.15, 10.41, 2.56], [8.24, 6.77, 1.74], [4.72, 3.49, 9.33], [5.58, 2.28, 3.6], [3.34, 10.13, 3.58], [0.71, 0.99, 3.56], [3.5, 1.27, 1.02], [5.23, 6.72, 10.21], [5.31, 6.02, 6.71], [10.21, 5.13, 10.54], [2.26, 1.08, 9.04], [10.4, 1.54, 0.67], [2.1, 5.56, 7.96], [4.76, 10.04, 8.31]], "Zn": [[7.47, 8.52, 8.16], [8.12, 7.49, 4.93], [2.55, 7.71, 5.86], [9.88, 10.73, 8.33], [5.39, 5.96, 2.72], [8.14, 5.82, 7.7], [9.41, 9.95, 5.47], [7.29, 4.72, 4.41], [4.59, 2.6, 6.45], [1.77, 10.55, 6.29]]}}, "density": {"method": "The volume that VASP's r²SCAN+rVV10 gave after the learned potential's quench.", "known_error": "It was 4% from the measured density (root mean square) in 45 oxide glasses and dense films.", "g_per_cm3": 6.3}, "thermal_conductivity": {"method": "Calculated by the harmonic theory of Allen and Feldman, in r²SCAN+rVV10 without spin, by our plane-wave PAW DFT code. That relaxed the cell's atoms again at its volume, to 0.003 eV/Å, and found its force constants by perturbation theory, at 500 eV and Γ. They were interpolated to 4×4×4 wavevectors, with the long-ranged forces of the Born charges. A mode's diffusivity sums its couplings to the others by the heat flux, and we gave that sum's delta function a Gaussian's standard deviation of 1 meV, which is four spacings of the lower half of the modes. The modes have Bose–Einstein statistics, and the structure is frozen at every temperature. Anharmonicity, the long free paths of sound waves, any electrons' heat and a film's interfaces are left out.", "known_error": "It usually reads low, and it failed its check on films. For about 55 bulk oxide glasses at room temperature, it gave a median 0.8 of the measured value, and 0.65 to 1.1 for eight in ten. About a quarter of those were measured as diffusivities, which we multiplied by our own heat capacities. For 19 oxide and nitride films the median was 0.8 too, but that range was 0.5 to 1.6, and it predicted the changes between one laboratory's films no better than assuming none. In–Zn and In–Ga–Zn oxides read 0.45 to 0.75, and no oxide of Hf or Zr could be checked. Other temperatures are nearly unchecked, and the cold values can be much lower still, as Si₃N₄'s was at 100 K.", "at_300_k_w_per_m_k": 0.842, "along_x_y_and_z_at_300_k_w_per_m_k": [0.824, 0.812, 0.891], "by_temperature_w_per_m_k": {"100 K": 0.442, "150 K": 0.598, "200 K": 0.708, "250 K": 0.787, "300 K": 0.842, "400 K": 0.911, "500 K": 0.949, "600 K": 0.971}}, "dielectric_response": {"method": "Perturbation theory in r²SCAN+rVV10 by our DFT code, on a shifted 2×2×2 mesh, with the ions' part from the harmonic modes at Γ. One soft mode can dominate that part in a cell.", "known_error": "These weren't themselves checked against measurements. In 356 oxide cells both constants were a median 2% above those of a method in VASP, whose static constant erred by about 25% against measured oxides. That one was 1.6 to 1.8 times too high for five of nine films with much La or Zr, and only 0.4 to 0.6 of the four highest measured constants, those of Nb₂O₅, SrTa₂O₆, LaLuO₃ and a bismuth borate.", "electronic_dielectric_constant": 4.23, "static_dielectric_constant": 13.1, "mean_born_charges_e": {"Ga": 3.03, "O": -2.06, "Sn": 4.06, "Zn": 2.23}}, "run_times": ["r²SCAN+rVV10 relaxation, perturbation theory with a field and Allen–Feldman sums in our DFT code (100 atoms): 679 s on 16 vCPUs (AMD EPYC)."]}